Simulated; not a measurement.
{"formula": "Nd2Te3", "space_group": "Pnma", "property": "the gap and the moments in a hybrid functional", "method": {"name": "a hybrid functional, starting from the crystal as relaxed in r²SCAN+rVV10", "program": "dft", "settings": {"hybrid": "r2SCAN0"}, "run_in": "r²SCAN0", "as_run": ["The DFT code calculated the crystal as relaxed in r²SCAN+rVV10, with no atom moved, in r²SCAN0, which has 25% exact exchange at every range, with the rest of exchange and correlation from r²SCAN."], "in_general": "Bands and any moments are made self-consistent in the hybrid from the ground state's magnetic order, with atoms held and without spin–orbit coupling. The less a crystal screens, the more exact exchange it needs. In our tests against 125 nonmagnetic solids' measured gaps, HSE06 was mostly nearer where PBE0 gave under 5 eV, which averaged 0.5 too wide. PBE0 was nearer above. Beyond 6.5 eV both fell short. The DFT code gives the levels and the moments, and our own scripts find the band edges among them.", "caveats": ["The 4f electrons of Nd are held in the core, so these bands lack their levels, some of which may really lie inside a gap.", "Spin–orbit coupling, which is left out, may narrow this gap. In our tests on 257 tellurides, pooled over methods from PBE and r²SCAN to hybrids and G₀W₀, it took 0.2 eV off the gap in the median, and up to 0.6.", "Our PAW files hold the 4f electrons of Nd in the core, as those of a trivalent ion, so its 4f moments and levels are left out unless a method treats that shell by name."]}, "notes": ["The DFT code calculated the crystal as relaxed in r²SCAN+rVV10, with no atom moved, in r²SCAN0, which has 25% exact exchange at every range, with the rest of exchange and correlation from r²SCAN.", "The 4f electrons of Nd are held in the core, so these bands lack their levels, some of which may really lie inside a gap."], "structure": {"cell": {"a": 12.294, "b": 4.411, "c": 11.982}, "sites": [["Nd", "4c", 0.0166, 0.25, 0.1874], ["Nd", "4c", 0.1961, 0.25, 0.4985], ["Te", "4c", 0.1193, 0.25, 0.9428], ["Te", "4c", 0.2748, 0.25, 0.1982], ["Te", "4c", 0.4569, 0.25, 0.8764]], "relaxed_in": "r²SCAN+rVV10", "starting_structure": "a measured one from the Crystallography Open Database"}, "values": {"band_gap_by_r²SCAN0_in_eV": 1.16}, "notes_on_the_results": {"notes": ["Band gap (r²SCAN0): 1.16 eV, direct, at Γ. Spin–orbit coupling, which is left out, may narrow this gap. In our tests on 257 tellurides, pooled over methods from PBE and r²SCAN to hybrids and G₀W₀, it took 0.2 eV off the gap in the median, and up to 0.6. r²SCAN+rVV10's own gap is 0.14 eV, and direct."]}, "run_times": {"this_calculation": ["r²SCAN0 single point (20 atoms, 20 k-points): 3.1 min on 32 vCPUs (AMD EPYC).", "r²SCAN0 single point with band energies, 2 runs (20 atoms, 20 k-points): 2.4 min (bands at 2 k-points) and 5.8 min (bands at 5 k-points) on 32 vCPUs.", "Together these used 6.1 vCPU-hours."]}}